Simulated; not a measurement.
{"series": "Responses to fields and strains: Wurtzites with 9 Mg on cation sites and 3 anion vacancies, in a cell of 48 formula units, stress-free", "what_changes": "the host", "about": "These values are gathered from the members' own records, and the series may have further members that aren't given here. A pair of members is compared in the methods that have both. The methods disagree on it if two put it in opposite orders, each by more than any stated margin, and it's otherwise too close to tell if one is within that margin. Signs are counted likewise. A percentage is null where the mean size is within the margin. Agreement between methods doesn't show that they're right.", "quantities": [{"quantity": "the wurtzite phase's static permittivity along c", "methods_and_checks": [{"for": ["AlN", "Al0.75Sc0.25N", "Al0.67Sc0.33N"], "about": "DFT, for one domain at 0 K, from structures that the learned potential PET-MAD proposed. Each functional has its own relaxations. Against measurements, the static permittivity of stress-free cells in r²SCAN+rVV10 had errors of −35 to +15% (9 values) in AlN and its alloys."}, {"for": ["GaN"], "about": "DFT, for one domain at 0 K, from structures that the learned potential PET-MAD proposed. Each functional has its own relaxations. Against measurements, the static permittivity of stress-free cells in r²SCAN+rVV10 had errors of +0 to +1% (2 values) in GaN."}], "members": [{"member": "AlN", "r²SCAN+rVV10": 10.01, "r²SCAN": 9.93, "PBEsol": 10.91, "LDA": 10.56, "HSE06": 9.68}, {"member": "GaN", "r²SCAN+rVV10": 10.68, "r²SCAN": 10.64, "PBEsol": 11.67, "LDA": 11.16, "HSE06": 10.02}, {"member": "Al0.75Sc0.25N", "r²SCAN+rVV10": 17.47, "r²SCAN": 16.08, "HSE06": 15.66}, {"member": "Al0.67Sc0.33N", "r²SCAN+rVV10": 14.98, "r²SCAN": 13.33, "HSE06": 16.63}], "agreement": {"margin": 0.05, "all methods": {"on_each_member's_sign": {"agree": 4, "disagree": 0}, "on_each_pair's_order": {"agree": 5, "disagree": 1}}, "r²SCAN against r²SCAN+rVV10": {"on_each_member's_sign": {"agree": 4, "disagree": 0}, "on_each_pair's_order": {"agree": 6, "disagree": 0}, "mean_difference": -0.79, "mean_absolute_difference_as_percent_of_the_mean_size": 5.9, "mean_absolute_difference_in_changes_between_members_as_percent_of_their_mean_size": 23.0}, "HSE06 against r²SCAN+rVV10": {"on_each_member's_sign": {"agree": 4, "disagree": 0}, "on_each_pair's_order": {"agree": 5, "disagree": 1}, "mean_difference": -0.288, "mean_absolute_difference_as_percent_of_the_mean_size": 8.4, "mean_absolute_difference_in_changes_between_members_as_percent_of_their_mean_size": 40.1}, "PBEsol against r²SCAN+rVV10": {"on_each_member's_sign": {"agree": 2, "disagree": 0}, "on_each_pair's_order": {"agree": 1, "disagree": 0}, "mean_difference": 0.945, "mean_absolute_difference_as_percent_of_the_mean_size": 9.1, "mean_absolute_difference_in_changes_between_members_as_percent_of_their_mean_size": 13.4}, "LDA against r²SCAN+rVV10": {"on_each_member's_sign": {"agree": 2, "disagree": 0}, "on_each_pair's_order": {"agree": 1, "disagree": 0}, "mean_difference": 0.515, "mean_absolute_difference_as_percent_of_the_mean_size": 5.0, "mean_absolute_difference_in_changes_between_members_as_percent_of_their_mean_size": 10.4}}}, {"quantity": "the wurtzite phase's e33, in C/m²", "methods_and_checks": [{"for": ["AlN", "Al0.75Sc0.25N", "Al0.67Sc0.33N"], "about": "DFT, for one domain at 0 K, from structures that the learned potential PET-MAD proposed. Each functional has its own relaxations. Against measurements, the constants e of stress-free cells in r²SCAN+rVV10 had errors of −13 to +24% (14 values) in AlN and its alloys."}, {"for": ["GaN"], "about": "DFT, for one domain at 0 K, from structures that the learned potential PET-MAD proposed. Each functional has its own relaxations. This quantity wasn't checked against measurements in GaN."}], "members": [{"member": "AlN", "r²SCAN+rVV10": 1.93, "r²SCAN": 1.85, "PBEsol": 1.98, "LDA": 2.04, "HSE06": 1.86}, {"member": "GaN", "r²SCAN+rVV10": 0.94, "r²SCAN": 0.89, "PBEsol": 0.92, "LDA": 0.97, "HSE06": 0.9}, {"member": "Al0.75Sc0.25N", "r²SCAN+rVV10": 3.74, "r²SCAN": 3.25, "HSE06": 3.29}, {"member": "Al0.67Sc0.33N", "r²SCAN+rVV10": 2.91, "r²SCAN": 2.7, "HSE06": 3.29}], "agreement": {"margin": 0.015, "all methods": {"on_each_member's_sign": {"agree": 4, "disagree": 0}, "on_each_pair's_order": {"agree": 5, "disagree": 0, "too_close_to_tell": 1}}, "r²SCAN against r²SCAN+rVV10": {"on_each_member's_sign": {"agree": 4, "disagree": 0}, "on_each_pair's_order": {"agree": 6, "disagree": 0}, "mean_difference": -0.207, "mean_absolute_difference_as_percent_of_the_mean_size": 8.7, "mean_absolute_difference_in_changes_between_members_as_percent_of_their_mean_size": 15.5}, "HSE06 against r²SCAN+rVV10": {"on_each_member's_sign": {"agree": 4, "disagree": 0}, "on_each_pair's_order": {"agree": 5, "disagree": 0, "too_close_to_tell": 1}, "mean_difference": -0.045, "mean_absolute_difference_as_percent_of_the_mean_size": 9.9, "mean_absolute_difference_in_changes_between_members_as_percent_of_their_mean_size": 26.9}, "PBEsol against r²SCAN+rVV10": {"on_each_member's_sign": {"agree": 2, "disagree": 0}, "on_each_pair's_order": {"agree": 1, "disagree": 0}, "mean_difference": 0.015, "mean_absolute_difference_as_percent_of_the_mean_size": 2.4, "mean_absolute_difference_in_changes_between_members_as_percent_of_their_mean_size": 7.1}, "LDA against r²SCAN+rVV10": {"on_each_member's_sign": {"agree": 2, "disagree": 0}, "on_each_pair's_order": {"agree": 1, "disagree": 0}, "mean_difference": 0.07, "mean_absolute_difference_as_percent_of_the_mean_size": 4.9, "mean_absolute_difference_in_changes_between_members_as_percent_of_their_mean_size": 8.1}}}, {"quantity": "the wurtzite phase's d33 with its plane clamped, in pm/V", "methods_and_checks": [{"for": ["AlN", "Al0.75Sc0.25N", "Al0.67Sc0.33N"], "about": "DFT, for one domain at 0 K, from structures that the learned potential PET-MAD proposed. Each functional has its own relaxations. Against measurements, the constants d of stress-free cells in r²SCAN+rVV10 had errors of −22 to +28% (9 values) in AlN and its alloys."}, {"for": ["GaN"], "about": "DFT, for one domain at 0 K, from structures that the learned potential PET-MAD proposed. Each functional has its own relaxations. This quantity wasn't checked against measurements in GaN."}], "members": [{"member": "AlN", "r²SCAN+rVV10": 7.93, "r²SCAN": 7.5, "PBEsol": 8.94, "LDA": 8.8, "HSE06": 7.59}, {"member": "GaN", "r²SCAN+rVV10": 3.19, "r²SCAN": 3.01, "PBEsol": 3.29, "LDA": 3.25, "HSE06": 3.03}, {"member": "Al0.75Sc0.25N", "note": "Its own record lists a doubt. The wurtzite phase's softest strain has a modulus of 9 GPa in r²SCAN+rVV10, 31 GPa in r²SCAN and 28 GPa in HSE06, so the constants d that involve it are uncertain.", "r²SCAN+rVV10": 48.68, "r²SCAN": 32.69, "HSE06": 34.31}, {"member": "Al0.67Sc0.33N", "r²SCAN+rVV10": 25.7, "r²SCAN": 23.06, "HSE06": 29.51}], "agreement": {"margin": 0.05, "all methods": {"on_each_member's_sign": {"agree": 4, "disagree": 0}, "on_each_pair's_order": {"agree": 6, "disagree": 0}}, "r²SCAN against r²SCAN+rVV10": {"on_each_member's_sign": {"agree": 4, "disagree": 0}, "on_each_pair's_order": {"agree": 6, "disagree": 0}, "mean_difference": -4.81, "mean_absolute_difference_as_percent_of_the_mean_size": 22.5, "mean_absolute_difference_in_changes_between_members_as_percent_of_their_mean_size": 32.2}, "HSE06 against r²SCAN+rVV10": {"on_each_member's_sign": {"agree": 4, "disagree": 0}, "on_each_pair's_order": {"agree": 6, "disagree": 0}, "mean_difference": -2.76, "mean_absolute_difference_as_percent_of_the_mean_size": 21.8, "mean_absolute_difference_in_changes_between_members_as_percent_of_their_mean_size": 35.5}, "PBEsol against r²SCAN+rVV10": {"on_each_member's_sign": {"agree": 2, "disagree": 0}, "on_each_pair's_order": {"agree": 1, "disagree": 0}, "mean_difference": 0.555, "mean_absolute_difference_as_percent_of_the_mean_size": 10.0, "mean_absolute_difference_in_changes_between_members_as_percent_of_their_mean_size": 19.2}, "LDA against r²SCAN+rVV10": {"on_each_member's_sign": {"agree": 2, "disagree": 0}, "on_each_pair's_order": {"agree": 1, "disagree": 0}, "mean_difference": 0.465, "mean_absolute_difference_as_percent_of_the_mean_size": 8.4, "mean_absolute_difference_in_changes_between_members_as_percent_of_their_mean_size": 17.1}}}, {"quantity": "the wurtzite phase's thickness coupling kt², in %", "methods_and_checks": [{"for": ["AlN", "Al0.75Sc0.25N", "Al0.67Sc0.33N"], "about": "DFT, for one domain at 0 K, from structures that the learned potential PET-MAD proposed. Each functional has its own relaxations. Against measurements, the coupling of stress-free cells in r²SCAN+rVV10 had errors of −4 to +94% (7 values) in AlN and its alloys."}, {"for": ["GaN"], "about": "DFT, for one domain at 0 K, from structures that the learned potential PET-MAD proposed. Each functional has its own relaxations. This quantity wasn't checked against measurements in GaN."}], "members": [{"member": "AlN", "r²SCAN+rVV10": 14.7, "r²SCAN": 13.6, "PBEsol": 15.5, "LDA": 16.1, "HSE06": 14.2}, {"member": "GaN", "r²SCAN+rVV10": 3.1, "r²SCAN": 2.8, "PBEsol": 2.8, "LDA": 3.1, "HSE06": 3.0}, {"member": "Al0.75Sc0.25N", "r²SCAN+rVV10": 54.0, "r²SCAN": 42.7, "HSE06": 44.9}, {"member": "Al0.67Sc0.33N", "r²SCAN+rVV10": 36.0, "r²SCAN": 34.5, "HSE06": 39.7}], "agreement": {"margin": 0.15, "all methods": {"on_each_member's_sign": {"agree": 4, "disagree": 0}, "on_each_pair's_order": {"agree": 6, "disagree": 0}}, "r²SCAN against r²SCAN+rVV10": {"on_each_member's_sign": {"agree": 4, "disagree": 0}, "on_each_pair's_order": {"agree": 6, "disagree": 0}, "mean_difference": -3.55, "mean_absolute_difference_as_percent_of_the_mean_size": 13.2, "mean_absolute_difference_in_changes_between_members_as_percent_of_their_mean_size": 19.2}, "HSE06 against r²SCAN+rVV10": {"on_each_member's_sign": {"agree": 4, "disagree": 0}, "on_each_pair's_order": {"agree": 6, "disagree": 0}, "mean_difference": -1.5, "mean_absolute_difference_as_percent_of_the_mean_size": 12.4, "mean_absolute_difference_in_changes_between_members_as_percent_of_their_mean_size": 22.3}, "PBEsol against r²SCAN+rVV10": {"on_each_member's_sign": {"agree": 2, "disagree": 0}, "on_each_pair's_order": {"agree": 1, "disagree": 0}, "mean_difference": 0.25, "mean_absolute_difference_as_percent_of_the_mean_size": 6.2, "mean_absolute_difference_in_changes_between_members_as_percent_of_their_mean_size": 9.5}, "LDA against r²SCAN+rVV10": {"on_each_member's_sign": {"agree": 2, "disagree": 0}, "on_each_pair's_order": {"agree": 1, "disagree": 0}, "mean_difference": 0.7, "mean_absolute_difference_as_percent_of_the_mean_size": 7.9, "mean_absolute_difference_in_changes_between_members_as_percent_of_their_mean_size": 12.1}}}, {"quantity": "the wurtzite phase's C33, in GPa", "methods_and_checks": [{"for": ["AlN", "Al0.75Sc0.25N", "Al0.67Sc0.33N"], "about": "DFT, for one domain at 0 K, from structures that the learned potential PET-MAD proposed. Each functional has its own relaxations. Against measurements, the stiffness of stress-free cells in r²SCAN+rVV10 had errors of −16 to +14% (19 values) in AlN and its alloys."}, {"for": ["GaN"], "about": "DFT, for one domain at 0 K, from structures that the learned potential PET-MAD proposed. Each functional has its own relaxations. Against measurements, the stiffness of stress-free cells in r²SCAN+rVV10 had errors of −2 to +5% (5 values) in GaN."}], "members": [{"member": "AlN", "r²SCAN+rVV10": 243.0, "r²SCAN": 246.0, "PBEsol": 222.0, "LDA": 232.0, "HSE06": 246.0}, {"member": "GaN", "r²SCAN+rVV10": 296.0, "r²SCAN": 294.0, "PBEsol": 279.0, "LDA": 298.0, "HSE06": 297.0}, {"member": "Al0.75Sc0.25N", "r²SCAN+rVV10": 77.0, "r²SCAN": 99.0, "HSE06": 96.0}, {"member": "Al0.67Sc0.33N", "r²SCAN+rVV10": 113.0, "r²SCAN": 117.0, "HSE06": 111.0}], "agreement": {"margin": 1.5, "all methods": {"on_each_member's_sign": {"agree": 4, "disagree": 0}, "on_each_pair's_order": {"agree": 6, "disagree": 0}}, "r²SCAN against r²SCAN+rVV10": {"on_each_member's_sign": {"agree": 4, "disagree": 0}, "on_each_pair's_order": {"agree": 6, "disagree": 0}, "mean_difference": 6.75, "mean_absolute_difference_as_percent_of_the_mean_size": 4.3, "mean_absolute_difference_in_changes_between_members_as_percent_of_their_mean_size": 9.3}, "HSE06 against r²SCAN+rVV10": {"on_each_member's_sign": {"agree": 4, "disagree": 0}, "on_each_pair's_order": {"agree": 6, "disagree": 0}, "mean_difference": 5.25, "mean_absolute_difference_as_percent_of_the_mean_size": 3.4, "mean_absolute_difference_in_changes_between_members_as_percent_of_their_mean_size": 8.3}, "PBEsol against r²SCAN+rVV10": {"on_each_member's_sign": {"agree": 2, "disagree": 0}, "on_each_pair's_order": {"agree": 1, "disagree": 0}, "mean_difference": -19.0, "mean_absolute_difference_as_percent_of_the_mean_size": 7.1, "mean_absolute_difference_in_changes_between_members_as_percent_of_their_mean_size": 7.5}, "LDA against r²SCAN+rVV10": {"on_each_member's_sign": {"agree": 2, "disagree": 0}, "on_each_pair's_order": {"agree": 1, "disagree": 0}, "mean_difference": -4.5, "mean_absolute_difference_as_percent_of_the_mean_size": 2.4, "mean_absolute_difference_in_changes_between_members_as_percent_of_their_mean_size": 24.5}}}]}